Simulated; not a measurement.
{"formula": "GdSI", "space_group": "Pmmn", "property": "relaxed structure and formation energy", "method": {"name": "r²SCAN+rVV10", "program": "dft", "known_error": "On layered crystals in our tests, it missed measured formation enthalpies by 0.08 eV per atom and volumes by 1.9% on average. Its competing phases and elements may have used one too. Put on one zero, their energies agreed within 0.13 meV per atom in nine of ten, but about one magnetic run in fifty ended in another state."}, "notes": ["The values with spin–orbit coupling rest on a further run, with no atom moved and the spins started along c. All the others leave it out.", "The hull is built from a list of measured and predicted phases of these elements, in the same method. Most of those were relaxed by a learned potential and then loosely by DFT, which in a few left the potential's cell as it was.", "Its gap is called direct or indirect in the zone of the magnetic cell, which is twice as large as the crystal's primitive cell and folds its bands.", "The gap in r²SCAN+rVV10 is typically 20 to 30% too narrow, by our tests.", "With spin–orbit coupling a gap in r²SCAN+rVV10 is usually too narrow, so it needn't be nearer the real one than the gap without.", "r²SCAN+rVV10 can choose the wrong magnetic order, or give one to a crystal that really has none."], "structure": {"origin_choice": 2, "cell": {"a": 4.232, "b": 5.376, "c": 9.202}, "sites": [["Gd", "2a", 0.25, 0.25, 0.1248], ["S", "2b", 0.25, 0.75, 0.0688], ["I", "2b", 0.25, 0.75, 0.6346]], "relaxed_in": "r²SCAN+rVV10", "before_relaxation": {"source": "a calculated one from the Materials Project", "space_group": "Pmmn", "origin_choice": 2, "cell": {"a": 4.255, "b": 5.383, "c": 9.59}, "sites": [["Gd", "2a", 0.25, 0.25, 0.122], ["S", "2b", 0.25, 0.75, 0.0635], ["I", "2b", 0.25, 0.75, 0.6462]]}}, "values": {"formation_energy_eV_per_atom": -2.03, "energy_above_hull_meV_per_atom": 14, "cohesive_energy_eV_per_atom": 4.97, "band_gap_eV": 2.71, "gap_is_direct": false, "least_direct_gap_eV": 2.81, "density_g_per_cm3": 5.02, "volume_Å3_per_atom": 34.89, "magnetic_order": "antiferromagnetic", "kind_of_order_is_decided_in_this_method": true, "net_moment_μB_per_formula_unit": 0.0, "formation_energy_with_spin_orbit_eV_per_atom": -2.022, "band_gap_with_spin_orbit_eV": 2.57, "dimensions_of_bonding": 2, "is_polar": false, "nearest_neighbours_Å": {"Gd–S": 2.74, "Gd–I": 3.06}, "neighbours": {"Gd": "4 S (2 at 2.74 and 2 at 2.77 Å) and 2 I at 3.06 Å [GdS₄I₂ octahedron, angles 83 to 100°]", "S": "4 Gd (2 at 2.74 and 2 at 2.77 Å)", "I": "2 Gd at 3.06 Å (87° apart)"}, "lowest_mixture_of_other_formulas": [{"formula": "Gd2S3", "space_group": "Pnma", "share_of_atoms": 0.556, "formation_energy_eV_per_atom": -2.392, "structure_is_from": "the Materials Project"}, {"formula": "GdI3", "space_group": "R-3", "share_of_atoms": 0.444, "formation_energy_eV_per_atom": -1.594, "structure_is_by_analogy": true}], "energy_above_that_mixture_meV_per_atom": 7}, "measured": ["Measured on GdSI (hexagonal, P-6): density 4.98 g/cm³ (X-ray density)."], "notes_on_the_results": {"notes": ["DFT reaches this structure both by itself and after a learned potential has taken the relaxation's first steps. No distortion of lower symmetry was looked for, except any that an order of spins or orbitals brings, so the crystal may be unstable against one.", "Through its 4 S and 2 I, Gd shares edges with 6 Gd, and corners with 2 Gd (Gd–S–Gd 158°).", "The strongest bonds, judged by their lengths, form layers, and the shortest contact between those is I–I at 4.22 Å.", "The formation energy is relative to ferromagnetic hcp Gd, orthorhombic S₈ and solid I₂.", "The crystal lies 14 meV per atom above another structure of this formula, one built by analogy with a form of SmSI, in space group R-3m. That structure has a formation energy of −2.044 eV per atom and 31.9 Å³ per atom, and is listed with 6 atoms in its primitive cell. On its own mesh of k-points, that structure's gap is 2.4 eV in r²SCAN+rVV10 (a full calculation may find another magnetic order, and a gap that differs by about 1 eV)."]}, "run_times": {"relaxation_and_ground_state": ["r²SCAN+rVV10 single point, 11 runs (spin-polarised): from 10 s (6 atoms, 48 k-points, light settings) to 21 s (12 atoms, 24 k-points, light settings) on 4 vCPUs (AMD EPYC), summing to 2.5 min.", "r²SCAN+rVV10 relaxation, 3 runs (6 atoms, spin-polarised): from 13 s (48 k-points, 2 steps) to 33 s (48 k-points, 8 steps) on 4 vCPUs (AMD EPYC), summing to 64 s.", "r²SCAN+rVV10 relaxation, 3 runs (spin-polarised, 2 steps): from 6 s (6 atoms, 180 k-points) to 17 s (12 atoms, 108 k-points) on 16 vCPUs (AMD EPYC), summing to 34 s.", "r²SCAN+rVV10 single point with band energies, 5 runs (12 atoms, spin-polarised): from 12 s (16 k-points, bands at 15 k-points) to 29 s (108 k-points, bands at 48 k-points) on 16 vCPUs (AMD EPYC), summing to 1.7 min.", "r²SCAN+rVV10+SOC single point with band energies, 2 runs (12 atoms, 16 k-points): 2.1 min (bands at 15 k-points) and 18 min (with a search for the band edges over many further k-points) on 16 vCPUs (AMD EPYC).", "Together these used 6.2 vCPU-hours."]}}